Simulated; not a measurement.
{"formula": "InGa3O6", "space_group": "P-1", "property": "vacancy", "of": {"defect": "O vacancy", "site": ["O", "2i", 0.3013, 0.6778, 0.6035], "charge": 0}, "method": {"name": "r²SCAN supercell, relaxed in a fixed cell", "program": "dft", "known_error": "In 25 pure metals the vacancy's energy was 0.3 eV from the measured one on average and up to 1.1 eV off, and O's in twelve oxides 0.8 eV and up to 1.9; no alloy or metallic compound was checked, and of magnetic compounds only two oxides, whose O vacancies were 0.3 and 0.9 eV too high."}, "notes": ["It is in a supercell of 100 atoms that repeats every 10.7 Å.", "In the compound the chemical potential of O is at most its element's, and wherever it is lower, the vacancy costs less by as much.", "Only the neutral defect was calculated, though in a crystal with a gap a charged one may cost less.", "An element's sites are numbered in the order in which the structure lists them.", "The remaining notes are on the crystal's structure and ground state.", "The gap in r²SCAN is typically 20 to 30% too narrow, by our tests."], "structure": {"cell": {"a": 6.289, "b": 6.498, "c": 6.677, "alpha": 72, "beta": 61.95, "gamma": 75.79}, "sites": [["In", "2i", 0.0768, 0.3118, 0.195], ["Ga", "2i", 0.1081, 0.1729, 0.7089], ["Ga", "2i", 0.4052, 0.8117, 0.2941], ["Ga", "2i", 0.4222, 0.6883, 0.8169], ["O", "2i", 0.0628, 0.6664, 0.0614], ["O", "2i", 0.1295, 0.9665, 0.2635], ["O", "2i", 0.2392, 0.3233, 0.4042], ["O", "2i", 0.3013, 0.6778, 0.6035], ["O", "2i", 0.3683, 0.0101, 0.7688], ["O", "2i", 0.4555, 0.3527, 0.9321]], "relaxed_in": "r²SCAN", "starting_structure": "an ordered model of a disordered alloy, made by putting other elements into a structure from the Materials Project or the Crystallography Open Database and relaxing it with the learned potential PET-OMat"}, "values": {"formation_energy_with_its_atom_put_in_its_element_eV": 4.4, "the_same_with_no_atom_moved_eV": 4.91, "element_as": "O₂ molecules", "change_of_net_moment_muB": 0.0}, "ground_state": {"method": "r²SCAN", "program": "dft", "energy_above_hull_meV_per_atom": 12, "magnetic_order": "none"}, "notes_on_the_results": {"notes": ["Of the sites that DFT relaxed, the cheapest is O4.", "Relaxing moves the nearest atoms: 2 Ga by between 0.20 Å inwards and 0.21 Å outwards; 1 In by 0.32 Å inwards. The only distance that shortens by 0.4 Å or more, to under 3.6 Å, is Ga–In, from 3.35 to 2.78 Å.", "The crystal's gap in r²SCAN is 2.64 eV, and the vacancy leaves 2.0 electrons in it, about 1.1 eV above the valence band.", "A learned potential (PET-OMat) gave DFT its first guesses, and found no other low minimum by pushing the atoms around this vacancy. From the undistorted crystal, DFT reached the same energy. Also relaxed: O3, 0.01 eV higher (its largest move is In's 0.33 Å, its shortest new contact is Ga–In at 2.81 Å and its highest filled level lies about 1.1 eV above the valence band); O2, 0.06 eV higher (its largest move is Ga's 0.23 Å, its shortest new contact is Ga–Ga at 2.80 Å and its highest filled level lies about 0.8 eV above the valence band); O5, 0.12 eV higher (its largest move is Ga's 0.25 Å, its shortest new contact is Ga–Ga at 2.60 Å and its highest filled level lies about 1.0 eV above the valence band); O1, 0.33 eV higher; O6, 0.46 eV higher."]}, "run_times": {"this_property": ["The learned potential PET-OMat, relaxations of a supercell with a vacancy (99 atoms, 6 defect positions): 96 s on 16 vCPUs (AMD EPYC).", "r²SCAN relaxation in a fixed cell, 9 runs (8 k-points): from 41 s (99 atoms, 6 steps) to 79 s (99 atoms, 9 steps) on 16 vCPUs (AMD EPYC), summing to 8.3 min.", "r²SCAN single point, 27 runs: from 16 s (20 atoms, 90 k-points) to 71 s (99 atoms, 8 k-points, spin-polarised) on 16 vCPUs (AMD EPYC), summing to 23 min.", "r²SCAN single point (20 atoms, 40 k-points): 18 s on 4 vCPUs (AMD EPYC).", "Together these used 8.9 vCPU-hours.", "Its runs, timed or not, include those on the perfect crystal, but not any shared ones behind its element's energy."]}}